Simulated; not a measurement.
{"formula": "K3Na2LiTeO6", "space_group": "Cc", "property": "dielectric response", "method": {"name": "r²SCAN perturbation theory, at 0 K", "program": "dft", "known_error": "In our tests against measurements, in r²SCAN, electronic permittivities of main-group and closed-shell compounds were typically 4% too high (65 crystals), and static ones under 20 were 4% off (85, mostly measured at room temperature)."}, "notes": ["The indices and the reflectance, at normal incidence, hold well below the gap and above the vibrations, and the polarisability is by Clausius and Mossotti's relation. A single permittivity is a mean over directions, and the single index and the reflectance follow from the mean electronic permittivity. The principal indices are listed lowest first, and the birefringence is their spread.", "Tensors have x along a and y in the plane of a and b, and a Born tensor is that of the atom at its site's listed position, with a row for each direction of the field. An element's sites are numbered in the structure's order.", "The listed frequencies are harmonic, at Γ and transverse, with each degenerate set given once. Stability away from Γ wasn't calculated.", "The static permittivity is for a cell that keeps its shape, so it leaves out any part from a piezoelectric strain.", "The values leave out spin–orbit coupling.", "The remaining notes are on the crystal's structure and ground state.", "The gap in r²SCAN is typically 20 to 30% too narrow, by our tests."], "structure": {"cell": {"a": 9.238, "b": 11.909, "c": 6.761, "beta": 93.7}, "sites": [["K", "4a", 0, 0.0167, 0], ["K", "4a", 0.1476, 0.4598, 0.5343], ["K", "4a", 0.3294, 0.0485, 0.3464], ["Na", "4a", 0.0476, 0.2709, 0.8826], ["Na", "4a", 0.2443, 0.2854, 0.1854], ["Li", "4a", 0.1368, 0.2196, 0.5323], ["Te", "4a", 0.3892, 0.2426, 0.781], ["O", "4a", 0.0025, 0.3799, 0.1805], ["O", "4a", 0.0637, 0.1627, 0.2823], ["O", "4a", 0.2136, 0.1473, 0.7699], ["O", "4a", 0.2771, 0.3673, 0.878], ["O", "4a", 0.3323, 0.2874, 0.507], ["O", "4a", 0.4469, 0.1996, 0.0552]], "relaxed_in": "r²SCAN", "starting_structure": "a measured one from the Crystallography Open Database"}, "values": {"static_permittivity": 9.84, "electronic_permittivity": 2.79, "ionic_permittivity": 7.05, "refractive_index": 1.67, "principal_refractive_indices": [1.654, 1.674, 1.687], "birefringence": 0.033, "reflectance_below_the_gap": 0.063, "electronic_polarisability_Å3_per_formula_unit": 16.6, "static_permittivity_tensor": [[8.71, 0, -0.4], [0, 7.94, 0], [-0.4, 0, 12.9]], "electronic_permittivity_tensor": [[2.78, 0, 0.03], [0, 2.85, 0], [0.03, 0, 2.76]], "born_charges_e": [{"site": "K1", "mean": 1.19, "tensor": [[1.07, -0.01, -0.02], [0.01, 1.45, 0.19], [0, 0.22, 1.07]]}, {"site": "K2", "mean": 1.16, "tensor": [[1.13, -0.02, 0.04], [-0.03, 1.35, -0.01], [0.05, 0, 1.01]]}, {"site": "K3", "mean": 1.18, "tensor": [[1.03, -0.09, 0.02], [-0.06, 1.38, 0.13], [-0.01, 0.1, 1.12]]}, {"site": "Na1", "mean": 1.01, "tensor": [[1.08, -0.05, -0.11], [-0.03, 0.79, -0.04], [-0.1, -0.05, 1.17]]}, {"site": "Na2", "mean": 1.02, "tensor": [[1.08, -0.02, -0.09], [-0.05, 0.81, 0.01], [-0.11, 0.02, 1.17]]}, {"site": "Li", "mean": 0.88, "tensor": [[1.07, -0.04, 0.3], [-0.04, 0.69, 0.01], [0.31, -0.01, 0.88]]}, {"site": "Te", "mean": 4.39, "tensor": [[4.51, 0, 0.19], [-0.01, 4.31, -0.06], [0.22, 0.01, 4.34]]}, {"site": "O1", "mean": -1.8, "tensor": [[-1.76, -0.4, 0.18], [-0.39, -2.04, 0.26], [0.16, 0.27, -1.61]]}, {"site": "O2", "mean": -1.83, "tensor": [[-2.13, 0.5, -0.1], [0.48, -1.83, -0.03], [-0.09, -0.01, -1.52]]}, {"site": "O3", "mean": -1.8, "tensor": [[-2.11, -0.46, -0.09], [-0.44, -1.83, 0.02], [-0.08, 0.04, -1.45]]}, {"site": "O4", "mean": -1.8, "tensor": [[-1.78, 0.45, 0.17], [0.41, -2.07, -0.26], [0.13, -0.29, -1.55]]}, {"site": "O5", "mean": -1.81, "tensor": [[-1.6, 0.03, -0.23], [0.08, -1.54, 0.27], [-0.23, 0.23, -2.28]]}, {"site": "O6", "mean": -1.79, "tensor": [[-1.59, 0.03, -0.24], [0.1, -1.46, 0.33], [-0.25, 0.25, -2.34]]}], "infrared_active_frequencies_cm-1": [38, 56, 81, 95, 100, 104, 106, 111, 111, 121, 122, 123, 131, 146, 147, 152, 155, 162, 166, 167, 179, 183, 185, 193, 194, 196, 201, 205, 213, 222, 223, 231, 245, 246, 255, 264, 265, 268, 289, 297, 297, 298, 330, 344, 357, 361, 364, 387, 390, 405, 406, 422, 423, 431, 435, 436, 444, 461, 466, 480, 499, 521, 527, 543, 546, 566, 569, 572, 580, 583, 592, 603, 611, 644, 660], "permittivity_that_each_adds": [1.62, 0.5, 0.03, 0.91, 0.04, 0.36, 0.03, 0.0, 0.18, 0.04, 0.0, 0.1, 0.07, 0.03, 0.13, 0.07, 0.05, 0.07, 0.1, 0.01, 0.02, 0.03, 0.02, 0.0, 0.08, 0.18, 0.0, 0.02, 0.0, 0.04, 0.14, 0.01, 0.0, 0.02, 0.12, 0.0, 0.0, 0.0, 0.05, 0.06, 0.0, 0.03, 0.0, 0.01, 0.02, 0.35, 0.14, 0.45, 0.0, 0.0, 0.02, 0.0, 0.02, 0.05, 0.04, 0.0, 0.0, 0.01, 0.01, 0.06, 0.03, 0.03, 0.11, 0.13, 0.0, 0.09, 0.01, 0.08, 0.0, 0.05, 0.03, 0.06, 0.05, 0.0, 0.0], "other_optical_frequencies_cm-1": [], "highest_polar_longitudinal_frequency_cm-1": 673}, "ground_state": {"method": "r²SCAN", "program": "dft", "energy_above_hull_meV_per_atom": 0, "magnetic_order": "none"}, "notes_on_the_results": {"notes": ["Of the 7.05 that the ions add to the mean permittivity, 1.62 comes from the vibration at 38 cm⁻¹ (kinetic energy 88% K) and 0.91 from that at 95 cm⁻¹ (49% K, 27% Te and 21% O). The polar vibrations' mean frequency, weighted by what each adds and taken over inverse squares, is 69 cm⁻¹.", "The lowest optical vibration's kinetic energy is 88% K, and the highest one's 74% O and 25% Li."]}, "run_times": {"this_property": ["r²SCAN DFPT Γ-point phonons, permittivity and Born charges with their ground state (26 atoms, 24 k-points, further k-points of its own for the field's response): 70 s on 16 vCPUs (AMD EPYC)."]}}